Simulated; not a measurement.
{"formula": "Sr4Ag5Zn2", "space_group": "P2/m", "property": "relaxed structure and formation energy", "method": {"name": "r²SCAN", "program": "dft", "known_error": "On alloys and other crystals with few anions or none in our tests, it missed measured formation enthalpies by 0.05 eV per atom and volumes by 1.5% on average. Its competing phases and elements may have used any of our builds. Put on one zero, their energies agreed within 0.13 meV per atom in nine of ten, but about one magnetic run in fifty ended in another state."}, "notes": ["A learned potential took the relaxation's first steps, and DFT finished it. No distortion of lower symmetry was looked for, except any that an order of spins or orbitals brings, so the crystal may be unstable against one.", "The hull is built from a list of measured and predicted phases of these elements, in the same method. Most of those were relaxed by a learned potential and then loosely by DFT, which in a few left the potential's cell as it was.", "In our tests the cohesive energies of 22 transition metals missed by 0.4 eV per atom on average, and a compound carries its elements' errors in proportion.", "The states at the Fermi level are averaged over about 0.1 eV.", "A label such as Sr1 counts that element's sites, in the structure's order.", "The formation energy is relative to fcc Sr (ferromagnetic in r²SCAN, unlike the real metal; the moments lower that metal by about 8 meV per Sr atom), fcc Ag and hcp Zn.", "Our list of phases has no other structure of this formula, so none was compared."], "structure": {"cell": {"a": 7.558, "b": 4.527, "c": 8.645, "beta": 91.44}, "sites": [["Sr", "2m", 0.2384, 0, 0.3728], ["Sr", "2m", 0.2697, 0, 0.8684], ["Ag", "1b", 0, 0.5, 0], ["Ag", "2n", 0.0783, 0.5, 0.6508], ["Ag", "2n", 0.3736, 0.5, 0.1221], ["Zn", "2n", 0.4242, 0.5, 0.6261]], "relaxed_in": "r²SCAN", "before_relaxation": {"source": "a calculated one from the Alexandria database", "space_group": "P2/m", "cell": {"a": 7.829, "b": 4.433, "c": 8.766, "beta": 91.47}, "sites": [["Sr", "2m", 0.2327, 0, 0.3702], ["Sr", "2m", 0.2717, 0, 0.8679], ["Ag", "1b", 0, 0.5, 0], ["Ag", "2n", 0.0851, 0.5, 0.6463], ["Ag", "2n", 0.3742, 0.5, 0.1228], ["Zn", "2n", 0.4247, 0.5, 0.6261]]}}, "values": {"formation_energy_eV_per_atom": -0.23, "energy_above_hull_meV_per_atom": 52, "cohesive_energy_eV_per_atom": 2.45, "band_gap_eV": 0.0, "states_at_fermi_level_per_eV_per_atom": 0.47, "unenhanced_sommerfeld_coefficient_mJ_per_K2_per_mol_of_atoms": 1.11, "density_g_per_cm3": 5.73, "volume_Å3_per_atom": 26.88, "magnetic_order": "none", "dimensions_of_bonding": 3, "is_polar": false, "nearest_neighbours_Å": {"Zn–Zn": 2.49, "Ag–Zn": 2.63, "Ag–Ag": 2.84, "Sr–Ag": 3.24}, "neighbours": {"Sr1": "6 Ag (2 at 3.30, 2 at 3.31 and 2 at 3.54 Å) and 4 Zn (2 at 3.41 and 2 at 3.43 Å)", "Sr2": "8 Ag at 3.24 to 3.52 Å and 2 Zn at 3.32 Å", "Ag1": "4 Ag (2 at 2.99 and 2 at 3.09 Å) and 4 Sr at 3.27 Å", "Ag2": "1 Zn at 2.63 Å, 2 Ag at 2.84 and 3.09 Å and 6 Sr (2 at 3.26, 2 at 3.30 and 2 at 3.54 Å)", "Ag3": "1 Zn at 2.63 Å, 2 Ag at 2.88 and 2.99 Å and 6 Sr (2 at 3.24, 2 at 3.31 and 2 at 3.52 Å)", "Zn": "1 Zn at 2.49 Å, 2 Ag at 2.63 Å and 6 Sr (2 at 3.32, 2 at 3.41 and 2 at 3.43 Å)"}, "lowest_mixture_of_other_formulas": [{"formula": "SrAg", "space_group": "Pnma", "share_of_atoms": 0.4, "formation_energy_eV_per_atom": -0.289, "structure_is_from": "the Materials Project"}, {"formula": "SrAg2", "space_group": "Imma", "share_of_atoms": 0.382, "formation_energy_eV_per_atom": -0.287, "structure_is_from": "the Materials Project"}, {"formula": "SrZn5", "space_group": "Pnma", "share_of_atoms": 0.218, "formation_energy_eV_per_atom": -0.26, "structure_is_from": "the Materials Project"}], "energy_above_that_mixture_meV_per_atom": 52}, "notes_on_the_results": {"notes": ["No lower state came from starting with parallel spins. The first, coarse run had moments, which died in the relaxation."]}, "run_times": {"relaxation_and_ground_state": ["The learned potential PET-MAD, first guess at the structure, which DFT may not use (11 atoms): 25 s on 4 vCPUs (AMD EPYC).", "r²SCAN single point, 2 runs (11 atoms): 13 s (108 k-points, light settings) and 17 s (36 k-points, spin-polarised) on 4 vCPUs (AMD EPYC).", "r²SCAN single point, 3 runs (11 atoms): from 9 s (108 k-points, spin-polarised, light settings) to 14 s (320 k-points) on 16 vCPUs (AMD EPYC), summing to 34 s.", "r²SCAN relaxation, 2 runs (11 atoms): 20 s (144 k-points, spin-polarised, 4 steps) and 36 s (320 k-points, 5 steps) on 16 vCPUs (AMD EPYC).", "r²SCAN single point with band energies (11 atoms, 168 k-points, bands at 228 k-points): 17 s on 16 vCPUs (AMD EPYC).", "Together these used 32 vCPU-minutes."]}}